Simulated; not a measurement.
{"material": "CuZn(110) on Mo-ended MoB₂(0001) (rhombohedral MoB₂ structure)", "family": "metal films on borides", "design": {"metal": "CuZn(110)", "substrate": "MoB2(0001):Mo"}, "interface": "CuZn(110) on Mo-ended MoB₂(0001) (rhombohedral MoB₂ structure)", "metal_structure": "caesium chloride", "model": "A clean film on a clean face, at 0 K. It is strained to a common cell with at least six of its atoms to a layer, and never to a smaller one or a multiple of that, even where the two lattices match, so it usually meets the face at many different sites. The work of adhesion is the work to part them, or twice the metal's surface energy if that is less. The contact angle follows from it by the Young–Dupré equation.", "method": "r²SCAN+rVV10 with PAW at 450 eV, in the DFT code. The learned potential PET-MAD searched for the face's reconstruction and the film's placing, and DFT relaxed the lowest that it found, with the ceramic's lower half held and the film's outer layers rigid. There is no dipole correction. Each material's crystal and surface energy, and an insulator's band edges, were calculated once beforehand, and aren't among this design's timed runs.", "check_against_measurements": {"summary": "The work of adhesion was compared with published wetting, mostly read at second hand (Samsonov 1973, Passerone 2006 and 2007, and others). Nearly all is of liquid drops, whose works were divided by 0.78, the median ratio of the liquids' measured tensions to the calculated surface energies. On 18 pairs, changes were 1.21 J/m² off, against 1.36 for predicting none. All 18 were calculated to wet fully, though 13 were measured at over 90°, perhaps on oxidised faces. Each value is then twice the metal's surface energy, whatever the substrate. With one disputed pair, Cu on TiB₂, the method is no better than predicting no change. The height is unchecked. Those pairs are all on TiB₂, ZrB₂ and HfB₂, so the other borides are unchecked, as are films of Sb, Bi and compounds.", "properties": {"work of adhesion": {"bar": "missed, with an error in a change of 1.21 J/m² where at most 0.45 was allowed, and 55% of signs right where 80% were needed", "least_change_taken_as_resolved": "1.3 J/m²"}}}, "known_limit": "The work to part is the strained film's, while the metal's surface energy is the unstrained one. The contact angle, the cap on the work of adhesion and any interface energy therefore mix the two, and may be biased where the strain changes the film's area by over 5%, as it does in this cell. The size of that bias wasn't calculated.", "warnings": ["This face's ending names its highest atoms, or an ionic crystal's highest cation, which needn't make up its whole outer plane.", "The film is perfectly ordered, and none of its elements is let gather at a face. Its contact angle is only formal."], "caution": "Some of these results are doubtful; see the notes after them.", "work_of_adhesion_J_per_m2": 3.23, "work_to_part_J_per_m2": 3.85, "work_to_part_before_sides_relax_J_per_m2": 4.22, "work_to_part_by_PET_MAD_J_per_m2": 3.51, "given_back_as_sides_relax_J_per_m2": {"film": 0.29, "ceramic": 0.08}, "contact_angle_degrees": 0, "metal_surface_energy_J_per_m2": 1.61, "ceramic_surface_energy_mean_of_both_faces_J_per_m2": 3.67, "first_layer_above_highest_ceramic_atom_angstrom": 2.16, "first_layer_to_nearest_ceramic_atom": {"Cu–B": {"least_angstrom": 3.68, "mean_angstrom": 3.82, "film_atoms": 6, "film_atoms_near_the_least": 6, "near_means_within_angstrom": 0.35}, "Cu–Mo": {"least_angstrom": 2.55, "mean_angstrom": 2.61, "film_atoms": 6, "film_atoms_near_the_least": 6, "near_means_within_angstrom": 0.35}, "Zn–B": {"least_angstrom": 3.68, "mean_angstrom": 3.82, "film_atoms": 6, "film_atoms_near_the_least": 5, "near_means_within_angstrom": 0.35}, "Zn–Mo": {"least_angstrom": 2.6, "mean_angstrom": 2.65, "film_atoms": 6, "film_atoms_near_the_least": 6, "near_means_within_angstrom": 0.35}}, "in_the_top_angstrom_of_a_cell_of_the_bare_face": "1 Mo", "area_angstrom2": 78.4, "film_principal_strains": [0.0569, 0.0356], "angle_as_laid_between_film_shortest_in_plane_bond_and_face_shortest_repeat_degrees": 19.1, "k_mesh": [5, 2, 1], "crystals": ["MoB₂ is indexed in R-3m, with a = 3.010 Å, c = 20.848 Å, as DFT relaxed it. It started from the Materials Project's entry mp-2331, which PET-MAD relaxed first.", "CuZn is indexed in Pm-3m, with a = 2.906 Å, as DFT relaxed it. It started from the Crystallography Open Database's entry 9008814, which PET-MAD relaxed first."], "structure_relaxed_by_PET_MAD": {"cell_angstrom": [[0.0, 5.213, 0.0], [-15.048, 0.0, 0.0], [0.0, 0.0, 31.601]], "elements": ["B", "B", "B", "B", "B", "B", "B", "B", "B", "B", "B", "B", "B", "B", "B", "B", "B", "B", "B", "B", "Mo", "Mo", "Mo", "Mo", "Mo", "Mo", "Mo", "Mo", "Mo", "Mo", "B", "B", "B", "B", "B", "B", "B", "B", "B", "B", "B", "B", "B", "B", "B", "B", "B", "B", "B", "B", "Mo", "Mo", "Mo", "Mo", "Mo", "Mo", "Mo", "Mo", "Mo", "Mo", "B", "B", "B", "B", "B", "B", "B", "B", "B", "B", "B", "B", "B", "B", "B", "B", "B", "B", "B", "B", "Mo", "Mo", "Mo", "Mo", "Mo", "Mo", "Mo", "Mo", "Mo", "Mo", "B", "B", "B", "B", "B", "B", "B", "B", "B", "B", "B", "B", "B", "B", "B", "B", "B", "B", "B", "B", "Mo", "Mo", "Mo", "Mo", "Mo", "Mo", "Mo", "Mo", "Mo", "Mo", "Zn", "Zn", "Zn", "Zn", "Zn", "Zn", "Cu", "Cu", "Cu", "Cu", "Cu", "Cu", "Zn", "Zn", "Zn", "Zn", "Zn", "Zn", "Cu", "Cu", "Cu", "Cu", "Cu", "Cu", "Zn", "Zn", "Zn", "Zn", "Zn", "Zn", "Cu", "Cu", "Cu", "Cu", "Cu", "Cu", "Zn", "Zn", "Zn", "Zn", "Zn", "Zn", "Cu", "Cu", "Cu", "Cu", "Cu", "Cu"], "positions_angstrom": [[-10.533, 0.872, 5.5], [-12.038, 3.478, 5.5], [-7.523, 0.872, 5.5], [-9.028, 3.478, 5.5], [-4.514, 0.872, 5.5], [-6.018, 3.478, 5.5], [-1.504, 0.872, 5.5], [-3.009, 3.478, 5.5], [-13.542, 0.872, 5.5], [-15.047, 3.478, 5.5], [-12.038, 0.003, 5.51], [-13.542, 2.61, 5.51], [-9.028, 0.003, 5.51], [-10.533, 2.61, 5.51], [-6.018, 0.003, 5.51], [-7.523, 2.61, 5.51], [-3.009, 0.003, 5.51], [-4.514, 2.61, 5.51], [-15.047, 0.003, 5.51], [-1.504, 2.61, 5.51], [-12.038, 1.74, 7.093], [-13.543, 4.346, 7.093], [-9.028, 1.74, 7.093], [-10.533, 4.346, 7.093], [-6.019, 1.74, 7.093], [-7.524, 4.346, 7.093], [-3.009, 1.74, 7.093], [-4.514, 4.346, 7.093], [-15.048, 1.74, 7.093], [-1.504, 4.346, 7.093], [-12.038, 0.001, 8.689], [-13.543, 2.608, 8.689], [-9.029, 0.001, 8.689], [-10.534, 2.608, 8.689], [-6.019, 0.001, 8.689], [-7.524, 2.608, 8.689], [-3.01, 0.001, 8.689], [-4.514, 2.608, 8.689], [0.0, 0.001, 8.689], [-1.505, 2.608, 8.689], [-12.037, 1.739, 9.286], [-13.542, 4.345, 9.286], [-9.028, 1.739, 9.286], [-10.532, 4.345, 9.286], [-6.018, 1.739, 9.286], [-7.523, 4.345, 9.286], [-3.008, 1.739, 9.286], [-4.513, 4.345, 9.286], [-15.047, 1.739, 9.286], [-1.504, 4.345, 9.286], [-12.038, 0.0, 10.894], [-13.543, 2.606, 10.894], [-9.029, 0.0, 10.894], [-10.534, 2.606, 10.894], [-6.019, 0.0, 10.894], [-7.524, 2.606, 10.894], [-3.01, 0.0, 10.894], [-4.514, 2.606, 10.894], [0.0, 0.0, 10.894], [-1.505, 2.606, 10.894], [-12.04, 1.73, 12.452], [-13.543, 4.34, 12.451], [-9.031, 1.731, 12.446], [-10.536, 4.336, 12.45], [-6.018, 1.739, 12.441], [-7.525, 4.342, 12.443], [-3.008, 1.744, 12.443], [-4.513, 4.349, 12.441], [0.001, 1.739, 12.448], [-1.503, 4.348, 12.445], [-10.536, 0.861, 12.496], [-12.039, 3.468, 12.5], [-7.525, 0.866, 12.489], [-9.031, 3.469, 12.492], [-4.512, 0.874, 12.489], [-6.018, 3.477, 12.487], [-1.503, 0.875, 12.492], [-3.008, 3.482, 12.49], [-13.543, 0.865, 12.498], [0.001, 3.476, 12.496], [-12.041, -0.017, 14.052], [-13.543, 2.597, 14.054], [-9.029, -0.013, 14.04], [-10.532, 2.588, 14.05], [-6.017, 0.004, 14.031], [-7.522, 2.604, 14.031], [-3.006, 0.019, 14.035], [-4.513, 2.622, 14.032], [-15.049, 0.005, 14.043], [-1.507, 2.622, 14.043], [-10.535, 0.831, 15.641], [-12.04, 3.435, 15.655], [-7.524, 0.862, 15.625], [-9.026, 3.45, 15.633], [-4.515, 0.902, 15.616], [-6.022, 3.488, 15.626], [-1.513, 0.904, 15.64], [-3.015, 3.516, 15.643], [-13.549, 0.85, 15.649], [-0.011, 3.486, 15.642], [-12.055, -0.052, 16.294], [-13.552, 2.584, 16.302], [-9.017, -0.026, 16.281], [-10.515, 2.553, 16.294], [-6.016, 0.014, 16.266], [-7.51, 2.596, 16.255], [-3.0, 0.058, 16.269], [-4.518, 2.641, 16.268], [-0.026, 0.005, 16.276], [-1.533, 2.665, 16.286], [-10.567, 0.736, 17.797], [-11.987, 3.368, 17.816], [-7.512, 0.88, 17.778], [-8.963, 3.437, 17.795], [-4.506, 0.898, 17.764], [-6.038, 3.489, 17.799], [-1.441, 0.991, 17.807], [-3.117, 3.613, 17.808], [-13.593, 0.802, 17.817], [0.003, 3.486, 17.801], [-4.556, 2.415, 19.96], [-1.864, 2.806, 19.983], [-7.715, 4.665, 19.991], [-12.093, 1.576, 19.985], [-9.522, 1.895, 19.954], [-15.265, 5.032, 19.981], [-5.219, 4.87, 19.96], [-2.807, 0.341, 19.957], [-7.058, 2.164, 20.058], [-12.863, 4.381, 20.019], [-10.32, -0.919, 19.966], [-14.488, 2.22, 20.036], [-6.108, 3.405, 22.008], [-3.615, 4.659, 22.039], [-8.459, 1.125, 22.082], [-13.559, 3.201, 22.092], [-11.197, 5.064, 22.069], [-16.065, 1.307, 21.989], [-3.4, 2.038, 22.093], [-16.085, 3.921, 22.086], [-5.944, 0.822, 21.98], [-11.024, 2.457, 22.041], [-8.742, 3.699, 21.982], [-13.638, 0.622, 21.988], [-4.83, 1.429, 24.046], [-2.322, 3.166, 24.046], [-7.338, 4.904, 24.046], [-12.354, 1.429, 24.046], [-9.846, 3.166, 24.046], [-14.862, 4.904, 24.046], [-4.83, 4.035, 24.046], [-2.322, 0.56, 24.046], [-7.338, 2.298, 24.046], [-12.354, 4.035, 24.046], [-9.846, 0.56, 24.046], [-14.862, 2.298, 24.046], [-6.084, 3.166, 26.101], [-3.576, 4.904, 26.101], [-8.592, 1.429, 26.101], [-13.608, 3.166, 26.101], [-11.1, 4.904, 26.101], [-16.116, 1.429, 26.101], [-3.576, 2.298, 26.101], [-16.116, 4.035, 26.101], [-6.084, 0.56, 26.101], [-11.1, 2.298, 26.101], [-8.592, 4.035, 26.101], [-13.608, 0.56, 26.101]]}, "structure_relaxed_by_DFT": {"cell_angstrom": [[0.0, 5.213, 0.0], [-15.048, 0.0, 0.0], [0.0, 0.0, 31.601]], "elements": ["B", "B", "B", "B", "B", "B", "B", "B", "B", "B", "B", "B", "B", "B", "B", "B", "B", "B", "B", "B", "Mo", "Mo", "Mo", "Mo", "Mo", "Mo", "Mo", "Mo", "Mo", "Mo", "B", "B", "B", "B", "B", "B", "B", "B", "B", "B", "B", "B", "B", "B", "B", "B", "B", "B", "B", "B", "Mo", "Mo", "Mo", "Mo", "Mo", "Mo", "Mo", "Mo", "Mo", "Mo", "B", "B", "B", "B", "B", "B", "B", "B", "B", "B", "B", "B", "B", "B", "B", "B", "B", "B", "B", "B", "Mo", "Mo", "Mo", "Mo", "Mo", "Mo", "Mo", "Mo", "Mo", "Mo", "B", "B", "B", "B", "B", "B", "B", "B", "B", "B", "B", "B", "B", "B", "B", "B", "B", "B", "B", "B", "Mo", "Mo", "Mo", "Mo", "Mo", "Mo", "Mo", "Mo", "Mo", "Mo", "Zn", "Zn", "Zn", "Zn", "Zn", "Zn", "Cu", "Cu", "Cu", "Cu", "Cu", "Cu", "Zn", "Zn", "Zn", "Zn", "Zn", "Zn", "Cu", "Cu", "Cu", "Cu", "Cu", "Cu", "Zn", "Zn", "Zn", "Zn", "Zn", "Zn", "Cu", "Cu", "Cu", "Cu", "Cu", "Cu", "Zn", "Zn", "Zn", "Zn", "Zn", "Zn", "Cu", "Cu", "Cu", "Cu", "Cu", "Cu"], "positions_angstrom": [[-10.533, 0.872, 5.5], [-12.038, 3.478, 5.5], [-7.523, 0.872, 5.5], [-9.028, 3.478, 5.5], [-4.514, 0.872, 5.5], [-6.018, 3.478, 5.5], [-1.504, 0.872, 5.5], [-3.009, 3.478, 5.5], [-13.542, 0.872, 5.5], [-15.047, 3.478, 5.5], [-12.038, 0.003, 5.51], [-13.542, 2.61, 5.51], [-9.028, 0.003, 5.51], [-10.533, 2.61, 5.51], [-6.018, 0.003, 5.51], [-7.523, 2.61, 5.51], [-3.009, 0.003, 5.51], [-4.514, 2.61, 5.51], [-15.047, 0.003, 5.51], [-1.504, 2.61, 5.51], [-12.038, 1.74, 7.093], [-13.543, 4.346, 7.093], [-9.028, 1.74, 7.093], [-10.533, 4.346, 7.093], [-6.019, 1.74, 7.093], [-7.524, 4.346, 7.093], [-3.009, 1.74, 7.093], [-4.514, 4.346, 7.093], [-15.048, 1.74, 7.093], [-1.504, 4.346, 7.093], [-12.038, 0.001, 8.689], [-13.543, 2.608, 8.689], [-9.029, 0.001, 8.689], [-10.534, 2.608, 8.689], [-6.019, 0.001, 8.689], [-7.524, 2.608, 8.689], [-3.01, 0.001, 8.689], [-4.514, 2.608, 8.689], [0.0, 0.001, 8.689], [-1.505, 2.608, 8.689], [-12.037, 1.739, 9.286], [-13.542, 4.345, 9.286], [-9.028, 1.739, 9.286], [-10.532, 4.345, 9.286], [-6.018, 1.739, 9.286], [-7.523, 4.345, 9.286], [-3.008, 1.739, 9.286], [-4.513, 4.345, 9.286], [-15.047, 1.739, 9.286], [-1.504, 4.345, 9.286], [-12.038, 0.0, 10.894], [-13.543, 2.606, 10.894], [-9.029, 0.0, 10.894], [-10.534, 2.606, 10.894], [-6.019, 0.0, 10.894], [-7.524, 2.606, 10.894], [-3.01, 0.0, 10.894], [-4.514, 2.606, 10.894], [0.0, 0.0, 10.894], [-1.505, 2.606, 10.894], [-12.04, 1.733, 12.449], [-13.544, 4.342, 12.445], [-9.03, 1.733, 12.442], [-10.534, 4.339, 12.448], [-6.018, 1.74, 12.437], [-7.524, 4.344, 12.439], [-3.009, 1.744, 12.437], [-4.515, 4.35, 12.437], [-0.001, 1.741, 12.443], [-1.505, 4.349, 12.436], [-10.535, 0.863, 12.496], [-12.039, 3.47, 12.497], [-7.524, 0.868, 12.492], [-9.029, 3.471, 12.493], [-4.513, 0.875, 12.491], [-6.019, 3.478, 12.486], [-1.504, 0.876, 12.491], [-3.01, 3.484, 12.491], [-13.544, 0.867, 12.493], [-0.001, 3.477, 12.494], [-12.045, -0.017, 14.056], [-13.547, 2.597, 14.054], [-9.027, -0.011, 14.046], [-10.528, 2.588, 14.056], [-6.018, 0.004, 14.037], [-7.52, 2.605, 14.044], [-3.004, 0.021, 14.039], [-4.516, 2.626, 14.034], [-15.053, 0.007, 14.043], [-1.515, 2.626, 14.042], [-10.534, 0.83, 15.683], [-12.036, 3.431, 15.693], [-7.526, 0.861, 15.669], [-9.026, 3.452, 15.681], [-4.513, 0.905, 15.657], [-6.018, 3.492, 15.665], [-1.512, 0.914, 15.67], [-3.015, 3.52, 15.681], [-13.548, 0.849, 15.681], [-0.008, 3.486, 15.674], [-12.06, -0.051, 16.305], [-13.552, 2.591, 16.314], [-9.022, -0.01, 16.311], [-10.505, 2.562, 16.317], [-6.014, 0.022, 16.292], [-7.513, 2.598, 16.272], [-2.995, 0.064, 16.288], [-4.524, 2.638, 16.288], [-0.02, 0.007, 16.281], [-1.535, 2.672, 16.304], [-10.608, 0.736, 17.804], [-11.993, 3.358, 17.822], [-7.511, 0.886, 17.79], [-8.94, 3.446, 17.817], [-4.486, 0.89, 17.766], [-6.046, 3.488, 17.81], [-1.426, 0.984, 17.799], [-3.128, 3.61, 17.812], [-13.598, 0.806, 17.824], [-0.002, 3.49, 17.797], [-4.618, 2.382, 19.957], [-1.893, 2.84, 19.973], [-7.652, 4.724, 20.02], [-12.135, 1.575, 19.995], [-9.577, 1.873, 19.938], [-15.234, 5.018, 19.981], [-5.15, 4.831, 19.933], [-2.771, 0.408, 19.944], [-7.143, 2.231, 20.045], [-12.831, 4.379, 20.006], [-10.273, -0.896, 19.944], [-14.524, 2.226, 20.012], [-6.09, 3.409, 21.975], [-3.588, 4.622, 21.977], [-8.45, 1.082, 22.028], [-13.562, 3.199, 22.044], [-11.215, 5.121, 22.002], [-16.1, 1.268, 21.933], [-3.413, 2.023, 22.042], [-16.051, 3.874, 22.048], [-5.936, 0.836, 21.896], [-11.045, 2.531, 21.98], [-8.72, 3.638, 21.916], [-13.666, 0.636, 21.951], [-4.827, 1.422, 23.973], [-2.319, 3.159, 23.973], [-7.335, 4.897, 23.973], [-12.351, 1.422, 23.973], [-9.843, 3.159, 23.973], [-14.859, 4.897, 23.973], [-4.827, 4.028, 23.973], [-2.319, 0.553, 23.973], [-7.335, 2.291, 23.973], [-12.351, 4.028, 23.973], [-9.843, 0.553, 23.973], [-14.859, 2.291, 23.973], [-6.081, 3.159, 26.028], [-3.573, 4.897, 26.028], [-8.589, 1.422, 26.028], [-13.605, 3.159, 26.028], [-11.097, 4.897, 26.028], [-16.113, 1.422, 26.028], [-3.573, 2.291, 26.028], [-16.113, 4.028, 26.028], [-6.081, 0.553, 26.028], [-11.097, 2.291, 26.028], [-8.589, 4.028, 26.028], [-13.605, 0.553, 26.028]]}, "work_of_adhesion_is_capped": "The calculated work to part is larger than the metal's own work of cohesion, so the work of adhesion is the latter. The work to part is the interface's, and a margin of under about 0.1 J/m² doesn't settle which would break first.", "notes_on_the_results": {"warnings": ["The first layer's atoms have moved sideways against one another by 0.8 Å in rms, so that layer has turned or rearranged under the rest of the film, and the results are for that structure. In PET-MAD this placing takes 3.51 J/m² to part, against a median of 3.50 for all 16."]}, "run_times": ["search of a film's placings with PET-MAD (168 atoms): 131 s on 16 vCPUs (AMD EPYC).", "r²SCAN+rVV10 relaxation of a slab, 5 runs (48 to 168 atoms): 55 to 1,436 s each on 16 vCPUs (Intel Xeon)."]}